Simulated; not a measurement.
{"formula": "CdS", "space_group": "P6_3mc", "property": "vacancy", "of": {"defect": "S vacancy", "charge": 0}, "method": {"name": "r²SCAN+rVV10 supercell, relaxed in a fixed cell", "program": "dft", "known_error": "In 25 pure metals the vacancy's energy was 0.3 eV from the measured one on average and up to 1.1 eV off, and five vacancies other than O's in compounds with a gap were 0.2 to 1.1 eV too low; no alloy or metallic compound was checked, and of magnetic compounds only two oxides, whose O vacancies were 0.3 and 0.9 eV too high."}, "notes": ["It is in a supercell of 72 atoms that repeats every 12.4 Å.", "In the compound the chemical potential of S is at most its element's, and wherever it is lower, the vacancy costs less by as much.", "Only the neutral defect was calculated, though in a crystal with a gap a charged one may cost less.", "The remaining notes are on the crystal's structure and ground state.", "The gap in r²SCAN+rVV10 is typically 20 to 30% too narrow, by our tests."], "values": {"formation_energy_with_its_atom_put_in_its_element_eV": 2.98, "the_same_with_no_atom_moved_eV": 3.79, "element_as": "orthorhombic S₈ (space group Fddd)", "change_of_net_moment_muB": 0.0}, "structure": {"cell": {"a": 4.146, "c": 6.731}, "sites": [["Cd", "2b", "1/3", "2/3", 0], ["S", "2b", "1/3", "2/3", 0.3773]], "relaxed_in": "r²SCAN+rVV10", "starting_structure": "a measured one from the Crystallography Open Database"}, "ground_state": {"method": "r²SCAN+rVV10", "program": "dft", "energy_above_hull_meV_per_atom": 0, "magnetic_order": "none"}, "notes_on_the_results": {"notes": ["Relaxing moves the nearest atoms: 4 Cd by between 0.64 Å inwards and 0.44 Å outwards. The distances that shorten by 0.4 Å or more, to under 3.6 Å, are 3 Cd–Cd from 4.14 to 3.09 Å.", "The crystal's gap in r²SCAN+rVV10 is 1.61 eV, and the vacancy leaves no level deep in it, and no free electrons or holes. Its filled levels lie in the valence band or near it, so any electrons that it frees have gone there.", "A learned potential (PET-OMat) gave DFT its first guess. It also pushed the atoms around this vacancy to look for other minima, and the lowest that it reached in that way led DFT to the form that counts. Such a search can miss a still lower one. Also relaxed: the same site from its first guess, 0.03 eV higher (its largest move is Cd's 0.65 Å and its tightest new contact is Cd–Cd at 3.26 Å)."]}, "run_times": {"this_property": ["The learned potential PET-OMat, relaxations of a supercell with a vacancy (71 atoms, 1 defect position): 58 s on 16 vCPUs (AMD EPYC).", "r²SCAN+rVV10 relaxation in a fixed cell, 4 runs (2×2×2 k-mesh): from 2.7 min (71 atoms, 4 steps) to 14 min (71 atoms, 6 steps) on 16 vCPUs, summing to 33 min.", "r²SCAN+rVV10 single point, 9 runs (71 atoms): from 37 s (2×2×2 k-mesh) to 4.5 min (2×2×2 k-mesh, spin-polarised) on 16 vCPUs (AMD EPYC), summing to 18 min.", "r²SCAN+rVV10 single point, 2 runs (4 atoms): 3 s (144 k-points) and 4 s (324 k-points) on 4 vCPUs (AMD EPYC).", "Together these used 14 vCPU-hours.", "Its runs, timed or not, include those on the perfect crystal, but not any shared ones behind its element's energy."]}}